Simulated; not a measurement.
{"formula": "Ag2PbGeSe4", "space_group": "I222", "property": "Bader charges", "method": {"name": "r²SCAN+rVV10, with Bader's analysis of the density", "program": "our DFT code", "known_error": "In our tests on over 100 crystals, our DFT code's and VASP's mean charges of an element differed by 0.01 e in the median, and by about 0.3 e at most, in perchlorates, where our DFT code's match a calculation with all the electrons."}, "notes": ["A Bader charge is not an oxidation state: in a salt it's usually smaller, and in an alloy it also counts how the atoms share the space.", "Our own script averages the atoms' charges, and gives any maximum of the density on a bond between two like atoms of a non-metal or metalloid to those atoms.", "The values leave out spin–orbit coupling.", "The remaining notes are on the crystal's structure and ground state.", "r²SCAN+rVV10 puts Cu's and Ag's filled d levels too high, so such a compound's gap is typically 0.6 to 1.1 eV too narrow, and can close.", "With spin–orbit coupling a gap in r²SCAN+rVV10 is usually too narrow, so it needn't be nearer the real one than the gap without."], "values": {"mean_charges_e": {"Ag": 0.32, "Pb": 1.06, "Ge": 1.02, "Se": -0.68}, "mean_basin_volumes_Å3": {"Ag": 21.4, "Pb": 26.0, "Ge": 14.9, "Se": 28.7}}, "structure": {"cell": {"a": 7.122, "b": 7.277, "c": 7.656}, "sites": [["Ag", "4i", 0, 0, 0.3076], ["Pb", "2b", 0.5, 0, 0], ["Ge", "2d", 0, 0.5, 0], ["Se", "8k", 0.1923, 0.3094, 0.8254]], "relaxed_in": "r²SCAN+rVV10", "starting_structure": "a calculated one, made by putting other elements into a structure from the Materials Project or the Crystallography Open Database and relaxing it with the learned potential PET-OMat"}, "ground_state": {"method": "r²SCAN+rVV10", "program": "our DFT code", "energy_above_hull_meV_per_atom": 21, "magnetic_order": "none"}, "notes_on_the_results": {"notes": ["The remaining notes are on the crystal's structure and ground state.", "Spin–orbit coupling takes the ground state's density of states at the Fermi level from 0.00 to 0.05 per eV per atom."]}, "run_times": {"this_property": ["Our DFT code, r²SCAN+rVV10 single point with Bader charges (8 atoms, 192 k-points): 22 s on 4 vCPUs (AMD EPYC)."]}}